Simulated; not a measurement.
{"formula": "PaHTeS", "space_group": "R3m", "property": "refractive index and optical absorption", "method": {"name": "r²SCAN with spin–orbit coupling, by independent particles, with the shift that would give HSE06's gap without the coupling, and without excitons, local fields or phonons", "program": "dft", "known_error": "In our tests it missed 15 measured gaps of compounds of Tl, Pb or Bi by 0.4 eV on average, mostly too low, and eight refractive indices were 4% too high."}, "notes": ["Each transition is smeared by 0.1 eV, which limits how well an onset is placed.", "Local fields would lower the index and the absorption most for light polarised perpendicular to its layers. In our tests on four layered semiconductors, that index less the one within the layers was 0.2 to 0.6 too high, so a large birefringence may be half the real one, and a small one many times too small or of the wrong sign. r²SCAN misplaces the f levels of Pa, so the transitions from or to them are unreliable.", "The remaining notes are on the crystal's structure and ground state.", "Few compounds of Pa have been made, so a missing competing phase is likelier than usual.", "Without spin–orbit coupling, a narrow gap in r²SCAN+rVV10 of a compound of Sb, Te, Hg or Tl can be too wide as well as too narrow.", "With spin–orbit coupling a gap in r²SCAN+rVV10 is usually too narrow, so it needn't be nearer the real one than the gap without."], "values": {"refractive_index_at_long_wavelengths": 3.18, "electronic_permittivity": 10.1, "refractive_index_at_589_nm": 4.46, "refractive_index_at_589_nm_by_polarisation": {"across c": 4.79, "along c": 3.72}, "birefringence_at_long_wavelengths": 0.297, "birefringence_at_589_nm": 1.073, "abbe_number": null, "onset_of_direct_absorption_at_1_per_μm_eV": 1.73, "onset_above_band_gap_eV": 0.36, "onset_of_direct_absorption_at_10_per_μm_eV": 1.96, "direct_absorption_at_589_nm_per_μm": 26, "efficiency_of_an_ideal_solar_cell_0.5_μm_thick_by_direct_absorption_percent": 20.5}, "structure": {"cell": {"a": 3.907, "c": 20.263}, "sites": [["Pa", "3a", 0, 0, 0], ["H", "3a", 0, 0, 0.3394], ["Te", "3a", 0, 0, 0.7694], ["S", "3a", 0, 0, 0.5911]], "relaxed_in": "r²SCAN+rVV10", "starting_structure": "a calculated one from the Alexandria database"}, "ground_state": {"method": "r²SCAN+rVV10", "program": "dft", "energy_above_hull_meV_per_atom": 0, "magnetic_order": "none"}, "notes_on_the_results": {"notes": ["Every transition is moved up by 0.68 eV, which without the coupling would make the least direct gap 2.05 eV, as in HSE06. The coupling narrows r²SCAN's least direct gap by 0.32 eV, to 1.06 eV, which the shift makes 1.73 eV. It narrows r²SCAN's band gap by 0.29 eV, and the same change turns the 1.65 eV in HSE06 into 1.37 eV.", "The polarisations' onsets lie close together: their spread, from where one reaches 1 per μm to where all do, is 0.03 eV.", "Up to 9 eV, the mean ε₂, smoothed by 0.1 eV, has peaks of 12 at 2.2 eV, 10 at 2.9 eV and 8.6 at 7.0 eV.", "Light of 589 nm lies above the direct gap, so the index there is the real part of a complex one, which we haven't tested and which can change fast with the wavelength. The mean index doesn't rise from 656 nm to 486, where it is 4.27 and 3.36, so it has no Abbe number.", "Sunlight (AM1.5G) offers 34.1 mA/cm² above the band gap of 1.37 eV, of which a film 500 nm thick on a mirror, with no reflection at its front, absorbs 21.0 by direct transitions. With only the radiative loss of a perfect absorber with that gap, a film's efficiency would be 20.5%. With so indirect a gap a real film also absorbs with a phonon's help, as silicon does, and could be far more efficient.", "Without the coupling, by the same functional and shift, absorption would reach 1 per μm at 2.05 eV, which is 0.40 eV above its band gap of 1.65 eV; at 589 nm the absorption would be 3.2 per μm and the index 4.48; a film's efficiency would be 16.6%."]}, "run_times": {"this_property": ["r²SCAN single point, 2 runs (4 atoms): 5 s (108 k-points) and 8 s (500 k-points) on 4 vCPUs (AMD EPYC).", "r²SCAN single point with band energies, 4 runs (4 atoms, 108 k-points): from 4 s (bands at 4 k-points) to 14 s (bands at 82 k-points) on 4 vCPUs, summing to 30 s.", "HSE06 single point with band energies (4 atoms, 196 k-points, bands at 6 k-points): 80 s on 16 vCPUs (Intel Xeon).", "r²SCAN+SOC single point with band energies (4 atoms, 108 k-points, with a search for the band edges over many further k-points): 7 s on 16 vCPUs (AMD EPYC).", "r²SCAN+SOC single point with independent-particle optics (4 atoms, 500 k-points, 32,000-point k-mesh for the optics, 60 empty bands): 5.4 min on 32 vCPUs (AMD EPYC).", "r²SCAN single point with independent-particle optics (4 atoms, 500 k-points, 32,000-point k-mesh for the optics, 48 bands): 69 s on 16 vCPUs (AMD EPYC).", "r²SCAN single point with independent-particle optics (4 atoms, 196 k-points, 48 bands, k·p interpolation between the k-points): 22 s on 4 vCPUs (AMD EPYC).", "Together these used 3.7 vCPU-hours."]}}